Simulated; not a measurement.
{"formula": "MgPd2Sb", "space_group": "Fm-3m", "property": "Mössbauer parameters", "of": {"nucleus": "121Sb"}, "method": {"name": "r²SCAN", "program": "dft", "known_error": "In our tests its isomer shifts missed 16 measured ones by 0.5 mm/s on average, and its quadrupole couplings missed 83 measured ones of various elements, three of them Sb's, by 10% in the median."}, "notes": ["The parameters are for atoms at rest.", "The isomer shift is against InSb, from the density at the nucleus by a straight line that is fitted to measured shifts. In our tests that line put InSb itself at +0.47 mm/s, and not at zero. How well it ranks similar crystals hasn't been tested.", "The values leave out spin–orbit coupling."], "values": {"sites": {"Sb": {"isomer_shift_mm_per_s": 1.07, "quadrupole_coupling_mm_per_s": 0}}}, "structure": {"cell": {"a": 6.49}, "sites": [["Mg", "4a", 0, 0, 0], ["Pd", "8c", 0.25, 0.25, 0.25], ["Sb", "4b", 0.5, 0.5, 0.5]], "relaxed_in": "r²SCAN", "starting_structure": "a calculated one from the Materials Cloud three-dimensional crystals database, as copied in the data set Massive Atomic Diversity"}, "ground_state": {"method": "r²SCAN", "program": "dft", "energy_above_hull_meV_per_atom": 31, "magnetic_order": "none"}, "notes_on_the_results": {"notes": ["By Löwdin's projections, Sb's valence shell holds 1.65 s and 3.83 p electrons. These counts move charge from anions to cations, so they compare only between sites with like neighbours, and to about 0.03 electron. In a few test crystals an s electron was worth about −19 mm/s of shift, and a p electron +1."]}, "run_times": {"this_property": ["r²SCAN single point with electric field gradients, 2 runs (4 atoms): 5 s (18×18×18 k-mesh) and 10 s (24×24×24 k-mesh) on 4 vCPUs (AMD EPYC).", "r²SCAN single point (4 atoms, 15×15×15 k-mesh): 5 s on 4 vCPUs (AMD EPYC).", "Together these used 80 vCPU-seconds."]}}